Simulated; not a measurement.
{"formula": "Zn5SeS4", "space_group": "I-4m2", "property": "Pockels effect", "method": {"name": "r²SCAN perturbation theory for χ⁽²⁾, the Raman tensors, the Born charges and the vibrations at Γ, in a clamped cell at 0 K and at low optical frequency", "program": "The DFT code, with our own scripts for combining those by Veithen, Gonze and Ghosez's formula", "known_error": "In our tests on ten bulk crystals with gaps over 1.5 eV in r²SCAN, a main entry was typically 16% from the measured one and 0.6 to 1.3 times it, but three or four times off against films of AlN and GaN, and other entries were rougher."}, "notes": ["r is in Voigt's notation, with x, y and z along a, b and c. Symmetry gives the entries that aren't listed, and all change sign in the inverted crystal.", "Each largest value is over all polarisations of the light and directions of the field. The field's sense, which isn't given, is the one that makes r positive, and its parts' signs follow that.", "A field E changes the refractive index n by −n³rE/2.", "The remaining notes are on the crystal's structure and ground state.", "The gap in r²SCAN is typically 20 to 30% too narrow, by our tests."], "structure": {"cell": {"a": 3.851, "c": 27.201}, "sites": [["Zn", "2a", 0, 0, 0], ["Zn", "4e", 0, 0, 0.1957], ["Zn", "4e", 0, 0, 0.4022], ["Se", "2c", 0, 0.5, 0.25], ["S", "4f", 0, 0.5, 0.0489], ["S", "4f", 0, 0.5, 0.6468]], "relaxed_in": "r²SCAN", "starting_structure": "a calculated one from the Materials Project"}, "values": {"largest_r_pm_per_V": 2.2, "largest_n3r_pm_per_V": 29.3, "largest_n3r_over_the_permittivity_along_the_field_pm_per_V": 3.36, "of_the_largest_r": {"light_polarised": "at θ = 55° from z and φ = 0° from x", "field": "at θ = 55° from z and φ = 0° from x", "electrons_part_pm_per_V": 1.72, "ions_part_pm_per_V": 0.48, "clamped_permittivity_along_the_field": 8.73, "vibrations_that_give_most": [{"frequency_cm-1": 273, "part_pm_per_V": 0.26, "kinetic_energy": "69% on S and 30% on Zn"}, {"frequency_cm-1": 283, "part_pm_per_V": 0.12, "kinetic_energy": "68% on S and 25% on Zn"}, {"frequency_cm-1": 216, "part_pm_per_V": 0.05, "kinetic_energy": "52% on Se and 48% on Zn"}]}, "r_pm_per_V": {"r13": 1.91, "r51": 1.91}, "electrons_parts_pm_per_V": {"r13": 1.49, "r51": 1.49}, "ions_parts_pm_per_V": {"r13": 0.42, "r51": 0.41}, "refractive_indices_for_light_polarised": {"across c": 2.369, "along c": 2.369}}, "ground_state": {"method": "r²SCAN", "program": "dft", "energy_above_hull_meV_per_atom": 6, "magnetic_order": "none"}, "notes_on_the_results": {"notes": ["The electrons' response keeps r²SCAN's own gap, which is about 2.4 eV on its k-mesh, though a mesh can miss the band edges. The cell is clamped, as above its acoustic resonances, so the part that a piezoelectric strain adds is left out.", "The product n³r is largest for about the same light and field as r.", "The ratio of n³r to the clamped permittivity along the field is largest for about the same light and field as r."]}, "run_times": {"this_property": ["r²SCAN DFPT Raman tensors and χ⁽²⁾ with their ground state (10 atoms, 49 k-points, 200-point k-mesh for the density and further k-points of its own for the field's response): 2.6 min on 16 vCPUs (AMD EPYC).", "r²SCAN DFPT Γ-point phonons, permittivity and Born charges with their ground state (10 atoms, 81 k-points, further k-points of its own for the field's response): 33 s on 16 vCPUs (AMD EPYC).", "Together these used 51 vCPU-minutes."]}}